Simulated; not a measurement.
{"formula": "MnPd3", "space_group": "I4/mmm", "property": "plasma frequency and Fermi velocity", "method": {"name": "r²SCAN", "program": "The DFT code and BoltzTraP2 26.3.1", "known_error": "In our tests on 28 metals, its plasma frequencies missed the measured ones by 13% in the median and were mostly too high, most of all in the magnets Fe and FeSn, at 1.7 and 2.6 times the measured."}, "notes": ["BoltzTraP2 interpolated the bands from 1467 irreducible k-points. The sums over the Fermi surface are at 300 K, without spin–orbit coupling. The plasma frequency is Drude's, unscreened. All electrons are taken to have one mean free path λ, which isn't calculated. Correlations that make electrons heavier are left out.", "These are the figures of the magnetic order that is given, and can change much with that order.", "The remaining notes are on the crystal's structure and ground state.", "r²SCAN can give a metal moments that are too large, or that the real one lacks, and can choose the wrong order."], "structure": {"cell": {"a": 3.897, "c": 15.656}, "sites": [["Mn", "4e", 0, 0, 0.1243], ["Pd", "4c", 0, 0.5, 0], ["Pd", "4d", 0, 0.5, 0.25], ["Pd", "4e", 0, 0, 0.3749]], "relaxed_in": "r²SCAN", "starting_structure": "a measured one from the Crystallography Open Database"}, "values": {"plasma_frequency_eV": 3.73, "rms_fermi_velocity_1e5_m_per_s": 3.25, "resistivity_times_mean_free_path_1e-16_ohm_m2": 14.7, "lowest_plasma_frequency_eV": 2.41, "highest_plasma_frequency_eV": 4.24, "resistivity_times_mean_free_path_along_best_axis_1e-16_ohm_m2": 11.8, "resistivity_times_mean_free_path_along_worst_axis_1e-16_ohm_m2": 28.9}, "ground_state": {"method": "r²SCAN", "program": "dft", "energy_above_hull_meV_per_atom": 0, "magnetic_order": "antiferromagnetic"}, "notes_on_the_results": {"notes": ["The plasma frequency is 4.24 eV in the ab plane and 2.41 along c, with a root mean square of 3.73.", "The resistivity times λ is 11.8 × 10⁻¹⁶ Ω m² in the ab plane and 28.9 along c, with a harmonic mean of 14.7."]}, "run_times": {"this_property": ["r²SCAN single point with band energies, 20 runs (16 atoms, 392 k-points, spin-polarised): from 31 s to 2.2 min (both of those: bands at 160 k-points) on 16 vCPUs, summing to 30 min.", "BoltzTraP2, band interpolation and Boltzmann transport, 5 runs (16 atoms): from 8 s (24 bands, 44 irreducible k-points) to 28 s (26 bands, 1,467 irreducible k-points) on 4 vCPUs (AMD EPYC), summing to 70 s.", "Together these used 8.1 vCPU-hours."]}}